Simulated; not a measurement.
{"formula": "SrSnSeS", "space_group": "Pmm2", "property": "Raman spectrum", "method": {"name": "harmonic modes at Γ, from force constants by displacements in r²SCAN+rVV10, and Born charges and Raman tensors by perturbation theory in r²SCAN, with Placzek's formula for a powder's areas at 532 nm and 300 K, off resonance", "program": "The DFT code, with our own scripts for the modes, their symmetries and their areas", "known_error": "In our tests on 40 insulators, half of 110 measured Raman lines were met within 1.4%, and nine in ten within 7%; none of those crystals had an imaginary mode at Γ."}, "notes": ["Strongest means of largest area. Widths aren't calculated, and a narrow line may stand taller.", "A mode whose frequency is imaginary or zero has no Raman strength.", "Only a few kinds of bond are examined in naming a mode's motion, so it may also stretch others.", "A negative frequency is an imaginary one.", "Stability away from Γ wasn't calculated.", "The values leave out spin–orbit coupling.", "The remaining notes are on the crystal's structure and ground state.", "With spin–orbit coupling a gap in r²SCAN+rVV10 is usually too narrow, so it needn't be nearer the real one than the gap without."], "caution": "Some of these results are doubtful; see the notes after them.", "values": {"lines_allowed_by_symmetry": 9, "strongest_line_cm-1": null, "strongest_line_percent_of_area": null, "strongest_line_efficiency_1e-9_per_cm_per_sr": null, "total_efficiency_1e-9_per_cm_per_sr": null, "lines": [{"frequency_cm-1": -53, "symmetry": "B2", "area_percent_of_strongest": null, "kinetic_energy_and_motion": "Se 64%, Sn 36%"}, {"frequency_cm-1": 58, "symmetry": "B1", "area_percent_of_strongest": null, "kinetic_energy_and_motion": "Sn 49%, Sr 27%, Se 20%"}, {"frequency_cm-1": 61, "symmetry": "A1", "area_percent_of_strongest": null, "kinetic_energy_and_motion": "Sn 40%, Sr 26%, Se 21%"}, {"frequency_cm-1": 92, "symmetry": "B2", "area_percent_of_strongest": null, "kinetic_energy_and_motion": "Sr 59%, Sn 25%"}, {"frequency_cm-1": 107, "symmetry": "B1", "area_percent_of_strongest": null, "kinetic_energy_and_motion": "S 86%; stretches Sn–S"}, {"frequency_cm-1": 164, "symmetry": "B1", "area_percent_of_strongest": null, "kinetic_energy_and_motion": "Se 54%, Sr 46%"}, {"frequency_cm-1": 167, "symmetry": "A1", "area_percent_of_strongest": null, "kinetic_energy_and_motion": "Se 50%, Sr 44%"}, {"frequency_cm-1": 179, "symmetry": "A1", "area_percent_of_strongest": null, "kinetic_energy_and_motion": "S 72%, Sn 21%; stretches Sn–S"}, {"frequency_cm-1": 215, "symmetry": "B2", "area_percent_of_strongest": null, "kinetic_energy_and_motion": "S 85%"}], "optical_modes_by_where_symmetry_allows_them": {"Raman and infrared": "3A1 + 3B1 + 3B2"}, "mean_electronic_permittivity": 11.76}, "structure": {"cell": {"a": 4.229, "b": 5.996, "c": 4.424}, "sites": [["Sr", "1a", 0, 0, 0], ["Sn", "1d", 0.5, 0.5, 0.464], ["Se", "1c", 0.5, 0, 0.4959], ["S", "1b", 0, 0.5, 0.0785]], "relaxed_in": "r²SCAN+rVV10", "starting_structure": "a calculated one from the Alexandria database"}, "ground_state": {"method": "r²SCAN+rVV10", "program": "dft", "energy_above_hull_meV_per_atom": 61, "magnetic_order": "none"}, "notes_on_the_results": {"notes": ["In r²SCAN+rVV10 the least direct gap is only 0.44 eV, under our limit of 0.7 eV, below which a response of third order depends strongly on the gap, and may not be converged. So the lines' areas are unsettled, and nothing that rests on them counts as a value.", "By the unsettled areas, the line of largest area above 50 cm⁻¹, at 61 cm⁻¹ and of symmetry A1, has an efficiency of 17953 × 10⁻⁹ per cm and steradian, and 32% of the area of all the transverse lines above 50 cm⁻¹. Together, they have 55507 × 10⁻⁹ per cm and steradian.", "The line at 107 cm⁻¹ is 84% as strong as the strongest, so a small error could make them change places.", "In the vibration at 61 cm⁻¹, with the largest move of an atom taken as 0.1 Å, the first-order changes of length include +0.02 Å for Sr–S (3.02 Å long).", "With a least direct gap of only 0.44 eV in r²SCAN+rVV10, the Raman strengths are rough, and in our test a gap of 1.2 eV gave ZnO the wrong strongest line. They grow fast as a gap narrows, so any error in the gap shows in them, and a laser of 2.33 eV that is near the real gap, or above it, gives other strengths, by resonance.", "An imaginary frequency means that in r²SCAN+rVV10 the crystal would distort along that vibration. Moving the atoms along the vibration at 53i cm⁻¹ would lower the space group to Pm.", "Polar modes are given at their transverse frequencies, with only the Raman area that is scattered within about 15 cm⁻¹ of those. Their longitudinal and oblique waves scatter at other frequencies, up to 231 cm⁻¹, and are left out of the lines, the total and the shares.", "The remaining notes are on the crystal's structure and ground state.", "In r²SCAN+rVV10, a gap as narrow as this crystal's is often half the real one, or less."]}, "run_times": {"this_property": ["r²SCAN+rVV10 finite-difference Γ-point phonons with their ground state (4 atoms, 350 k-points): 30 s on 16 vCPUs (AMD EPYC).", "r²SCAN DFPT permittivity and Born charges with their ground state (4 atoms, 350 k-points, further k-points of its own for the field's response): 54 s on 16 vCPUs (AMD EPYC).", "r²SCAN DFPT Raman tensors and χ⁽²⁾ with their ground state (4 atoms, 120 k-points, 2,156-point k-mesh for the density and further k-points of its own for the field's response): 5.6 min on 16 vCPUs (Intel Xeon).", "Together these used 1.9 vCPU-hours."]}}